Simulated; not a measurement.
{"formula": "Ga7Sn", "space_group": "Fm-3m", "property": "Mössbauer parameters", "of": {"nucleus": "119Sn"}, "method": {"name": "r²SCAN", "program": "dft", "known_error": "In our tests its isomer shifts missed 27 measured ones by 0.12 mm/s on average, and its splittings were typically a quarter off, and too large for tin(II)."}, "notes": ["The parameters are for atoms at rest. Velocities are for the γ ray of 23.87 keV.", "The isomer shift is against CaSnO₃ or SnO₂, from the density at the nucleus by a straight line that is fitted to the measured shifts of 27 sites. How well it ranks similar crystals hasn't been tested.", "The values leave out spin–orbit coupling.", "The remaining notes are on the crystal's structure and ground state.", "r²SCAN puts grey tin, the reference for Sn, about 0.1 eV per atom too far below white tin, the metal (against the real difference in Mehl et al., arXiv:2010.07168). So a metal's formation energy can be about 0.1 eV too high for each Sn atom, as our fit to measured intermetallics also finds, with a wide scatter. That changes its energy above the hull only where elemental Sn is a competing phase."], "values": {"sites": {"Sn": {"isomer_shift_mm_per_s": 2.59, "quadrupole_splitting_mm_per_s": 0}}}, "structure": {"cell": {"a": 8.52}, "sites": [["Ga", "4a", 0, 0, 0], ["Ga", "24d", 0, 0.25, 0.25], ["Sn", "4b", 0.5, 0.5, 0.5]], "relaxed_in": "r²SCAN", "starting_structure": "a calculated one from the Alexandria database"}, "ground_state": {"method": "r²SCAN", "program": "dft", "energy_above_hull_meV_per_atom": 188, "magnetic_order": "none"}, "notes_on_the_results": {"notes": ["By Löwdin's projections, Sn's valence shell holds 1.40 s and 2.24 p electrons. These counts move charge from anions to cations, so they compare only between sites with like neighbours, and to about 0.03 electron. In a few test crystals an s electron was worth about +3.6 mm/s of shift, and a p electron −0.4."]}, "run_times": {"this_property": ["r²SCAN single point with electric field gradients, 2 runs (8 atoms): 10 s (11×11×11 k-mesh) and 16 s (14×14×14 k-mesh) on 4 vCPUs (AMD EPYC).", "r²SCAN single point (8 atoms, 8×8×8 k-mesh): 10 s on 4 vCPUs (AMD EPYC).", "Together these used 2.4 vCPU-minutes."]}}